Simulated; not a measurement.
{"formula": "Cs3W2Cl9", "space_group": "P6_3/mmc", "property": "a calculation that gave no result", "of": {"calculation": "a fit to the energies of spin orders", "settings": {"transition": "Néel"}}, "method": {"name": "a fit to the energies of spin orders, for the crystal as relaxed in r²SCAN+U+rVV10 (U = 3 eV on W)", "program": "The DFT code for the ground state"}, "notes": ["Those differ slightly, which adds to the error of any difference between the runs, and can by itself fail a check.", "The remaining notes are on the crystal's structure and ground state.", "The magnetic orders were compared without spin–orbit coupling, which is strong on W, and can change which is lowest.", "r²SCAN+U+rVV10 can choose the wrong magnetic order, or give one to a crystal that really has none."], "caution": "The crystal's structure or ground state is in some doubt; see the notes after the results.", "structure": {"cell": {"a": 7.236, "c": 17.91}, "sites": [["Cs", "2b", 0, 0, 0.25], ["Cs", "4f", "1/3", "2/3", 0.0742], ["W", "4f", "1/3", "2/3", 0.6653], ["Cl", "6h", 0.5043, 0.0086, 0.25], ["Cl", "12k", 0.1733, 0.3466, 0.5906]], "relaxed_in": "r²SCAN+U+rVV10 (U = 3 eV on W)", "starting_structure": "a measured one from the Crystallography Open Database"}, "ground_state": {"method": "r²SCAN+U+rVV10", "program": "dft", "energy_above_hull_meV_per_atom": 0, "magnetic_order": "antiferromagnetic"}, "notes_on_the_results": {"notes": ["The calculation in r²SCAN+U+rVV10 (U = 3 eV on W) gave no ordering temperature. The couplings were to be fitted to the energies of collinear orders. 8 runs were made, in cells of up to 56 atoms, of which 4 are left out, for moments that changed their sizes or directions. The k-meshes have 8 to 32 points. That leaves too few to fix the couplings, so there are no values. Spins that turn over or change size with their order don't follow a Heisenberg model.", "The remaining notes are on the crystal's structure and ground state.", "The lowest calculated mixture of competing phases rests on the fitted energy of W, with which that metal's compounds are usually off by 0.1 eV for each of its atoms, and seldom by over 0.3. Alloys and other metal-rich compounds of W are left out in r²SCAN+U+rVV10, and one of them might lower the mixture.", "The ground state's band edges weren't searched for again with spin–orbit coupling, so its gap with that may be too wide.", "The gap in r²SCAN+U+rVV10 may be too narrow, but a U on Mo or W can also open a gap in a crystal that is really a metal.", "A U works against bonds between atoms of Mo or W, and favours moments in their place: in our tests with r²SCAN, it removed the pairs of MoO₂'s measured structure, and took the real La₂Mo₂O₇ from 9 to 67 meV per atom above the hull. Here such atoms have moments and lie near enough to bond, so those moments, the structure and any gap may be false, and the crystal may seem more stable than it is."]}, "run_times": {"this_calculation": ["r²SCAN+U+rVV10 single point, 4 runs (spin-polarised): from 16 s (28 atoms, 32 k-points) to 27 s (56 atoms, 8 k-points) on 16 vCPUs (AMD EPYC), summing to 93 s.", "r²SCAN+U+rVV10 single point, 4 runs (spin-polarised): from 34 s (28 atoms, 32 k-points) to 91 s (56 atoms, 8 k-points) on 16 vCPUs (AMD EPYC), summing to 4.1 min.", "Together these used 91 vCPU-minutes."]}}